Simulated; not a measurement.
{"material": "amorphous Si₃N₄", "defect": "Os in place of Si", "method": "These results are calculated by density functional theory, in the hybrid HSE06 unless a key names another functional. The film is modelled by 6 periodic cells, with no surface, which were chosen from 32 for a low energy, a wide gap and few dangling bonds. First learned NEP potentials quenched them from the melt at about 20 K/ps and a chosen density, with springs against gas molecules, and the learned PET-MAD-S 1.6 annealed those. r²SCAN then aged each by keeping whichever of over 100 local disturbances lowered it, and r²SCAN+rVV10 relaxed it to zero stress. Plain r²SCAN then relaxed its atoms once more. Each site is a random Si atom of a cell. The film only relaxes about the defect, and isn't melted or annealed with it, so an impurity that was there during growth may be bonded otherwise. Our plane-wave PAW DFT code relaxed each charge at fixed volume and spin, first in r²SCAN (500 eV) from distorted starts and from the neighbouring charges' structures, and then in HSE06 (450 eV) from the best of those, and at some sites also from the bond that two holes make in the cell with nothing added, at Γ. Spin–orbit coupling and zero-point motion are left out. Charged cells have Kumagai and Oba's correction, and vertical levels that of Gake et al., both in our own code, with the film's dielectric constants from perturbation theory in r²SCAN, at Γ in one to three of its cells. A carrier that is trapped away from the defect gets a point charge of its own, even in a neutral cell. Where such a neutral has one pair and no spin, the defect's point charge is shifted by the dipole of the ions' moves. With a distant carrier the correction is rough, and can be off by more than the error stated below.", "known_error": "In our tests, mostly on vacancies, H and main-group guests in oxides and nitrides, a site's thermodynamic level in HSE06 moved by 0.05 eV in VASP at the same structures (root mean square), by 0.2 in a cell four times as large, and by 0.2 with 60% more starts, which moved a mean of six sites by 0.1. Most hardly moved, and a few by 1 eV or more. Those starts moved HSE06's vertical levels by 0.4 eV, and formation energies in both HSE06 and r²SCAN by 0.2, apart from two sites in Si₃N₄. Where we compared them, HSE06's gaps of such cells lay from about 1.5 eV under measured ones (SiO₂ and AlN) to about 1 over (Nb₂O₅), so whether a level near an edge is in a real film's gap isn't settled.", "check_against_measurements": "We found no measured level of an identified defect in an amorphous nitride. In HSE06, eleven vertical levels in amorphous oxides were 0.9 eV from measured absorption, photoemission and detrapping energies (root mean square), which misses our bar of 0.6, though an absorption also has the attraction that these leave out. The error in a change was 1.2 eV, against 2.1 for predicting none. HSE06's thermodynamic levels in two silicate glasses failed against redox potentials in melts: under 80% of pairs were in order, and changes were worse than predicting none. A melt compensates each charge and these cells don't, and the errors follow the defect's charge, by about 1 eV for each unit.", "definitions": "A level is the Fermi level at which two relaxed charges are equal in energy, whatever barrier lies between them. A vertical level keeps the atoms of its first charge, and has no attraction between electron and hole. Each method's edges are its own highest filled and lowest empty levels of the same cell with nothing added. They can be tail states, and they and the film's own traps can lie on the miscoordinated atoms that a fast quench leaves. U is the level at which a charge gains an electron less that at which it loses one. It is given only at sites where every carrier is on or beside the defect, and the spin on the Os changes in both steps with no bond between anions made or broken, so its mean needn't be the difference of the mean levels. A carrier counts as spread if under about half of it lies in a sphere of 15 atoms' volume. So small a cell can't hold a shallow, hydrogen-like state. A state with no unpaired electron is spin-restricted. Each method has its own state of each charge, which is the lowest that it found before any correction, except that one with a spread carrier has to be 0.7 eV lower to count, and one with a carrier trapped elsewhere 0.5 eV. Charges that weren't tried can be lower, as the film itself can trap further carriers. A bond is any contact within 0.45 Å of the covalent radii's sum that no third atom bridges at over 80°. But two cations, or two anions, that have two N or O neighbours in common count as bonded only if they share a filled orbital near the gap. Formation energies have the Fermi level at the method's own valence edge, and exchange atoms with hcp Os and Si. They leave out what the glass itself gained, where undoing the defect shows a gain. If the Os held all the change, its formal valence would be the charge plus 4. An atom's spin or share is that in its Voronoi cell. Where a state lists contacts between the film's cations, two that have an N or O neighbour in common appear only if they share a filled orbital near the gap. A real bond can be missing from that list.", "charges_tried": ["+2", "+1", "0", "−1", "−2"], "site": "1 of 6", "place_angstrom": [2.88, 2.01, 1.82], "bonds_of_the_Si_that_was_there_in_r2scan": "N at 1.77, N at 1.77, N at 1.81, N at 1.82 Å", "the_host_cells_atoms_by_number_of_bonds_in_r2scan": {"N": {"2": 2, "3": 59, "4": 3}, "Si": {"4": 47, "5": 1}}, "structure_before_relaxing_made_from_the_r2scan_host": {"lattice_angstrom": [[10.575, -0.064, 0.261], [-0.064, 10.598, 0.263], [0.263, 0.264, 11.013]], "positions_angstrom": {"N1": [5.86, 10.84, 11.1], "N2": [1.04, 10.21, 10.11], "N3": [1.37, 6.85, 0.72], "N4": [6.43, 2.37, 1.78], "N5": [6.8, 9.66, 8.43], "N6": [8.39, 6.2, 10.45], "N7": [9.11, 1.7, 3.11], "N8": [3.41, 5.21, 10.64], "N9": [2.42, 2.71, 6.55], "N10": [6.67, 8.37, 11.04], "N11": [2.14, 8.82, 8.37], "N12": [4.31, 4.57, 7.54], "N13": [10.57, 7.93, 3.21], "N14": [2.46, 6.14, 8.75], "N15": [5.8, 4.85, 0.33], "N16": [7.61, 4.13, 3.67], "N17": [10.26, 10.36, 1.89], "N18": [6.0, 1.8, 7.98], "N19": [4.03, 0.7, 6.29], "N20": [7.78, 2.88, 6.27], "N21": [1.61, 2.52, 3.01], "N22": [7.38, 2.46, 10.07], "N23": [0.66, 5.0, 5.82], "N24": [8.38, 9.47, 3.97], "N25": [6.26, 0.21, 5.34], "N26": [8.85, 6.24, 7.53], "N27": [10.48, 2.3, 5.57], "N28": [8.78, 1.52, 8.12], "N29": [8.35, 6.68, 4.36], "N30": [3.2, 0.76, 8.81], "N31": [2.04, 1.33, 0.42], "N32": [7.31, 10.53, 1.84], "N33": [10.16, 8.44, 5.83], "N34": [1.06, 0.19, 6.83], "N35": [1.49, 5.61, 3.24], "N36": [4.04, 6.52, 1.69], "N37": [0.43, 5.0, 10.42], "N38": [5.37, 7.15, 4.33], "N39": [10.44, 2.09, 10.45], "N40": [3.53, 3.65, 1.97], "N41": [6.86, 6.54, 2.11], "N42": [10.54, 3.8, 8.13], "N43": [7.3, 8.27, 6.18], "N44": [0.49, 6.99, 7.58], "N45": [6.46, 5.39, 5.93], "N46": [9.54, 5.72, 2.01], "N47": [3.12, 4.54, 4.73], "N48": [3.68, 8.89, 10.78], "N49": [2.29, 3.32, 9.22], "N50": [8.63, 10.54, 10.34], "N51": [7.07, 4.43, 8.45], "N52": [9.64, 9.11, 8.41], "N53": [4.94, 8.86, 2.1], "N54": [4.69, 2.59, 10.42], "N55": [8.99, 0.14, 5.95], "N56": [4.15, 0.78, 2.23], "N57": [5.3, 2.98, 5.49], "N58": [2.66, 7.0, 5.89], "N59": [3.76, 9.32, 4.57], "N60": [6.28, 6.78, 8.38], "N61": [2.3, 9.06, 2.24], "N62": [4.75, 8.52, 6.75], "N63": [8.3, 3.71, 0.99], "N64": [0.56, 10.64, 4.13], "Si65": [5.8, 1.62, 9.67], "Si66": [0.72, 9.53, 2.73], "Si67": [7.63, 9.87, 5.49], "Si68": [2.42, 4.09, 3.21], "Si69": [3.72, 9.75, 2.94], "Si70": [4.95, 8.96, 0.35], "Si71": [2.12, 7.3, 7.59], "Si72": [2.7, 9.78, 9.67], "Si73": [0.77, 0.85, 11.01], "Si74": [4.17, 4.9, 0.93], "Si75": [7.39, 2.81, 8.03], "Si76": [10.58, 10.13, 5.98], "Si77": [6.89, 6.89, 5.23], "Si78": [8.92, 1.62, 9.87], "Si79": [9.34, 8.07, 4.35], "Si80": [0.84, 3.38, 6.35], "Si81": [9.26, 5.02, 0.46], "Si82": [5.87, 5.29, 7.54], "Si83": [10.4, 5.42, 7.49], "Si84": [5.35, 7.23, 2.63], "Si85": [7.79, 5.95, 8.82], "Si86": [7.97, 2.89, 2.5], "Si87": [0.63, 3.56, 9.45], "Si88": [6.81, 3.87, 5.22], "Si89": [6.26, 8.34, 7.6], "Si90": [1.91, 5.74, 4.95], "Si91": [9.7, 7.76, 7.34], "Si92": [5.56, 1.5, 6.33], "Si93": [8.32, 10.19, 8.65], "Si94": [6.71, 3.36, 0.37], "Si95": [8.81, 0.06, 2.5], "Si96": [3.34, 4.7, 8.97], "Si97": [7.46, 9.94, 11.36], "Si98": [8.1, 5.7, 3.0], "Si99": [3.16, 2.06, 9.98], "Si100": [0.45, 6.52, 2.19], "Si101": [6.74, 6.39, 0.4], "Si102": [1.89, 6.0, 10.43], "Si103": [9.05, 1.78, 6.37], "Si104": [3.81, 3.69, 6.05], "Si105": [0.2, 1.76, 3.68], "Si106": [4.66, 10.0, 5.84], "Si107": [2.61, 1.06, 7.12], "Si108": [0.65, 9.73, 8.48], "Si109": [2.79, 7.73, 1.17], "Si110": [4.08, 7.78, 5.33], "Si111": [5.81, 0.81, 1.54], "Os112": [2.88, 2.01, 1.82]}}, "gap_in_hse06_ev": 4.44, "gap_in_r2scan_ev": 3.48, "levels": [{"charges": "+2/+1", "above_valence_edge_in_hse06_ev": 0.37, "below_conduction_edge_in_hse06_ev": 4.07, "above_valence_edge_in_r2scan_ev": -0.79, "notes_on_hse06": ["Here a carrier lies mainly on the film's atoms beyond the defect's first neighbours at charge +2, in a trap that the film has anyway or that the defect made."]}, {"charges": "+1/0", "above_valence_edge_in_hse06_ev": 0.98, "below_conduction_edge_in_hse06_ev": 3.46, "above_valence_edge_in_r2scan_ev": 0.53}, {"charges": "0/−1", "above_valence_edge_in_hse06_ev": 3.01, "below_conduction_edge_in_hse06_ev": 1.43, "above_valence_edge_in_r2scan_ev": 2.42}, {"charges": "−1/−2", "above_valence_edge_in_hse06_ev": 3.74, "below_conduction_edge_in_hse06_ev": 0.7, "above_valence_edge_in_r2scan_ev": 3.02}], "vertical_levels": [{"from_charge": "+1", "to_charge": "0", "above_valence_edge_in_hse06_ev": 1.54, "below_conduction_edge_in_hse06_ev": 2.89}, {"from_charge": "0", "to_charge": "+1", "above_valence_edge_in_hse06_ev": 0.42, "below_conduction_edge_in_hse06_ev": 4.01}, {"from_charge": "0", "to_charge": "−1", "above_valence_edge_in_hse06_ev": 3.86, "below_conduction_edge_in_hse06_ev": 0.58}, {"from_charge": "−1", "to_charge": "0", "above_valence_edge_in_hse06_ev": 2.05, "below_conduction_edge_in_hse06_ev": 2.39}, {"from_charge": "−1", "to_charge": "−2", "above_valence_edge_in_hse06_ev": 4.73, "below_conduction_edge_in_hse06_ev": -0.29, "notes_on_hse06": ["Here it lies within the conduction band."]}, {"from_charge": "−2", "to_charge": "−1", "above_valence_edge_in_hse06_ev": 2.78, "below_conduction_edge_in_hse06_ev": 1.66}], "u_by_charge_in_hse06_ev": {"0": 2.03, "−1": 0.73}, "states_in_hse06": [{"charge": "+2", "unpaired_electrons": 0, "carriers": "some trapped elsewhere in the film", "lowest_of_the_charges_tried_at_fermi_levels": "below 0.37 eV", "formation_energy_in_r2scan_ev": 4.97, "correction_included_in_hse06_ev": 1.0, "bonds_of_the_added_Os": "N at 1.92, N at 1.92, N at 1.95, N at 2.20, N at 2.32 Å", "new_bonds_between_anions": ["N14–N44 at 1.47 Å"], "trapped_pairs": [{"what": "two holes, in a new bond", "mainly_on": [{"atom": "N14", "from_the_added_atom_angstrom": 5.6, "bonds": "N at 1.47, Si at 1.79, Si at 1.80, Si at 1.84 Å"}, {"atom": "N44", "from_the_added_atom_angstrom": 6.7, "bonds": "N at 1.47, Si at 1.69, Si at 1.70 Å"}]}], "other_minima": [{"uncorrected_energy_over_this_in_hse06_ev": 0.35, "unpaired_electrons": 2}, {"uncorrected_energy_over_this_in_hse06_ev": 0.73, "unpaired_electrons": 0, "carriers": "on or beside the defect"}], "unpaired_electrons_tried_in_either_method": [0, 2], "starts": {"HSE06": 3, "r²SCAN": 15}, "largest_force_ev_per_angstrom": 0.024, "relaxed_positions_of_atoms_that_moved_over_0.15_angstrom": {"N8": [3.45, 5.41, 10.45], "N14": [2.09, 6.17, 8.75], "N26": [9.0, 6.31, 7.6], "N31": [1.91, 1.22, 0.25], "N40": [3.43, 3.88, 1.88], "N43": [7.47, 8.24, 6.31], "N44": [0.86, 6.56, 8.05], "N54": [4.56, 2.44, 10.58], "N56": [4.33, 0.72, 2.28], "Si71": [2.2, 7.43, 7.47], "Si73": [0.64, 0.77, 10.93], "Si74": [4.17, 5.02, 0.82], "Si91": [9.14, 7.94, 7.1], "Si96": [3.21, 4.72, 8.89], "Os112": [3.08, 2.03, 1.53]}}, {"charge": "+1", "unpaired_electrons": 1, "carriers": "on or beside the defect", "lowest_of_the_charges_tried_at_fermi_levels": "above 0.37 eV and below 0.98 eV", "formation_energy_in_r2scan_ev": 4.18, "correction_included_in_hse06_ev": 0.38, "bonds_of_the_added_Os": "N at 1.89, N at 1.91, N at 1.91, N at 2.09, N at 2.30 Å", "atoms_with_most_spin": [{"atom": "Os112", "spin": 0.66}, {"atom": "N21", "spin": 0.12, "from_the_added_atom_angstrom": 2.1, "bonds": "Si at 1.76, Si at 1.76, Os at 2.09 Å"}], "other_minima": [{"uncorrected_energy_over_this_in_hse06_ev": 2.09, "unpaired_electrons": 1, "carriers": "some trapped elsewhere in the film"}], "unpaired_electrons_tried_in_either_method": [1, 3], "starts": {"HSE06": 2, "r²SCAN": 11}, "largest_force_ev_per_angstrom": 0.015, "relaxed_positions_of_atoms_that_moved_over_0.15_angstrom": {"N31": [1.92, 1.27, 0.29], "N40": [3.56, 3.8, 2.02], "N54": [4.54, 2.4, 10.64], "N56": [4.32, 0.71, 2.27], "Si99": [3.06, 2.01, 9.88], "Si111": [5.96, 0.75, 1.53], "Os112": [3.11, 2.0, 1.6]}}, {"charge": "0", "unpaired_electrons": 0, "carriers": "on or beside the defect", "lowest_of_the_charges_tried_at_fermi_levels": "above 0.98 eV and below 3.01 eV", "formation_energy_in_r2scan_ev": 4.71, "bonds_of_the_added_Os": "N at 1.92, N at 1.92, N at 1.95, N at 2.19, N at 2.35 Å", "other_minima": [{"uncorrected_energy_over_this_in_hse06_ev": 0.83, "unpaired_electrons": 2}], "unpaired_electrons_tried_in_either_method": [0, 2, 4], "starts": {"HSE06": 2, "r²SCAN": 14}, "largest_force_ev_per_angstrom": 0.037, "relaxed_positions_of_atoms_that_moved_over_0.15_angstrom": {"N31": [1.93, 1.25, 0.27], "N40": [3.56, 3.83, 2.04], "N54": [4.58, 2.42, 10.58], "N56": [4.35, 0.7, 2.27], "Os112": [3.1, 2.03, 1.58]}}, {"charge": "−1", "unpaired_electrons": 1, "carriers": "on or beside the defect", "lowest_of_the_charges_tried_at_fermi_levels": "above 3.01 eV and below 3.74 eV", "formation_energy_in_r2scan_ev": 7.13, "correction_included_in_hse06_ev": 0.07, "bonds_of_the_added_Os": "N at 2.00, N at 2.01, N at 2.03, N at 2.14, N at 2.42 Å", "atoms_with_most_spin": [{"atom": "Os112", "spin": 0.68}, {"atom": "N31", "spin": 0.1, "from_the_added_atom_angstrom": 2.0, "bonds": "Si at 1.68, Si at 1.70, Os at 2.03 Å"}], "other_minima": [{"uncorrected_energy_over_this_in_hse06_ev": 0.14, "unpaired_electrons": 1}, {"uncorrected_energy_over_this_in_hse06_ev": 0.42, "unpaired_electrons": 3}], "unpaired_electrons_tried_in_either_method": [1, 3, 5], "starts": {"HSE06": 3, "r²SCAN": 18}, "largest_force_ev_per_angstrom": 0.013, "relaxed_positions_of_atoms_that_moved_over_0.15_angstrom": {"N21": [1.52, 2.72, 2.98], "N31": [1.97, 1.03, 0.27], "N40": [3.69, 3.93, 2.17], "N54": [4.59, 2.45, 10.55], "N56": [4.32, 0.69, 2.22], "Si73": [0.68, 0.74, 10.93], "Os112": [3.05, 2.12, 1.6]}}, {"charge": "−2", "unpaired_electrons": 2, "carriers": "on or beside the defect", "lowest_of_the_charges_tried_at_fermi_levels": "above 3.74 eV", "formation_energy_in_r2scan_ev": 10.15, "correction_included_in_hse06_ev": 0.55, "bonds_of_the_added_Os": "N at 2.04, N at 2.05, N at 2.09, N at 2.13 Å", "atoms_with_most_spin": [{"atom": "Os112", "spin": 1.47}], "other_minima": [{"uncorrected_energy_over_this_in_hse06_ev": -0.16, "unpaired_electrons": 2, "carriers": "some trapped elsewhere in the film"}, {"uncorrected_energy_over_this_in_hse06_ev": 0.2, "unpaired_electrons": 4, "carriers": "some trapped elsewhere in the film"}, {"uncorrected_energy_over_this_in_hse06_ev": 0.51, "unpaired_electrons": 0}], "unpaired_electrons_tried_in_either_method": [0, 2, 4], "starts": {"HSE06": 4, "r²SCAN": 18}, "largest_force_ev_per_angstrom": 0.023, "relaxed_positions_of_atoms_that_moved_over_0.15_angstrom": {"N21": [1.27, 2.93, 2.97], "N31": [2.03, 0.99, 0.32], "N35": [1.53, 5.81, 3.33], "N40": [3.68, 3.85, 2.26], "N56": [4.39, 0.66, 2.23]}}]}